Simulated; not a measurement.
{"formula": "Sr2CaPd4Sb3", "space_group": "P-4m2", "property": "optical response and colour of a metal", "method": {"name": "r²SCAN", "program": "dft", "known_error": "In our tests on 21 metals, its reflectance near 633 nm missed the measured one by 4 percentage points in the median, but by 19 to 28 in copper, TiN and AuAl₂, and in an earlier test by 38 in VN."}, "notes": ["The spectrum is that of independent particles, without local fields or spin–orbit coupling. The free electrons' damping isn't calculated, but taken as 0.1 eV. The transitions between bands are smeared by 0.1 eV, and their lifetimes, which would smooth peaks and dips, are left out.", "A reflectance is a flat surface's at normal incidence, and the colour is that of its mirror reflection in daylight. They and ε are means over polarisations. The film is free-standing and has that mean ε, and the sunlight is AM1.5G. The sphere is far smaller than the wavelength, and a value for a range is a mean over photon energy. The dip is the lowest clear local minimum from 390 to 750 nm, and its place is only rough.", "The lowest plasmon is taken as the first energy at which ε₁ rises through zero with an ε₂ under 2, or under 5 if that zero is sharp. The strongest peak of energy loss can lie far higher. Over 8 eV ε₁ often grazes zero, so the plasmon can be many eV wide, and another zero could have counted. Its energy hasn't been tested against measurement."], "values": {"unscreened_plasma_energy_of_free_electrons_eV": 3.33, "least_unscreened_plasma_energy_over_polarisations_eV": 2.92, "polarisation_of_plasmon_and_onset": "across c", "lowest_plasmon_eV": 12.5, "interband_onset_eV": null, "reflectance_percent": {"450 nm": 34, "550 nm": 43, "633 nm": 49, "650 nm": 49}, "permittivity_at_633_nm": {"ε1": 0.19, "ε2": 11}, "dip_in_reflectance": {"wavelength_nm": 500, "reflectance_percent": 31}, "interband_ε2": {"0.5 eV": 42, "0.75 eV": 23, "1 eV": 17, "1.25 eV": 17, "1.5 eV": 16, "2 eV": 10, "3 eV": 10, "5 eV": 5.7}, "colour_CIELAB": {"L*": 71, "a*": 8, "b*": 10, "C*": 13}, "sunlight_absorbed_by_an_opaque_piece_percent": 52, "daylight_through_a_10_nm_film_percent": 47, "width_of_hyperbolic_range_eV": 0.0, "absorption_of_a_small_sphere_in_water_um2_per_um3": {"400 to 700 nm": 20, "700 to 1350 nm": 8.5}, "mean_interband_ε2_from_800_to_2500_nm": 21}, "structure": {"cell": {"a": 4.623, "c": 11.198}, "sites": [["Sr", "2g", 0, 0.5, 0.2736], ["Ca", "1a", 0, 0, 0], ["Pd", "1c", 0.5, 0.5, 0.5], ["Pd", "1d", 0, 0, 0.5], ["Pd", "2g", 0, 0.5, 0.8572], ["Sb", "1b", 0.5, 0.5, 0], ["Sb", "2g", 0, 0.5, 0.6243]], "relaxed_in": "r²SCAN", "starting_structure": "a calculated one from the Alexandria database"}, "ground_state": {"method": "r²SCAN", "program": "dft", "energy_above_hull_meV_per_atom": 47, "magnetic_order": "none"}, "notes_on_the_results": {"notes": ["The free electrons' plasma energy is 3.33 eV (3.5 across c and 2.9 along c). The plasmon is given for light polarised across c, where the crystal conducts best. That polarisation's ε₁ first rises through zero at 1.29 eV, but with an ε₂ of 6.8 that is too damped to count as a plasmon. The lowest zero that is sharp, or has little loss, is the plasmon at 12.50 eV.", "Up to 8 eV, the mean ε₂ of the transitions between bands has a local peak of 10 at 3.0 eV. For light polarised across c, the ε₂ of the transitions between bands is already over 1 at 0.3 eV, the lowest energy that is looked at, so no onset is given. A clear window, in which it stays under 1 just above the plasmon, is looked for only where the plasmon lies under 5 eV.", "At 633 nm, by axis, ε is 5.2 + 12i across c and −9.8 + 8.6i along c. Depending on the polarisation, it reflects 39% across c and 69% along c, a contrast of 30 points.", "Between 0.5 and 5 eV, a small sphere of it in water absorbs with its most prominent peak at 2.28 eV, where its cross-section for each volume is 33 μm² per μm³ and ε is −3.4 + 3.7i for the polarisation that absorbs most. By 5 eV that cross-section has risen further, to 59. The sphere's plasmon needs ε₁ near −3.5 and a small ε₂.", "From 1.30 eV to 2.42 eV, ε₁ is negative for one polarisation and positive for another, and that is the widest of several such stretches. But to count as hyperbolic it has to be larger in size than ε₂ in both, and no such range is 0.05 eV wide. Within that stretch it comes nearest at 1.64 eV, where ε is 6.3 + 8.7i across c and −22 + 24i along c."]}, "run_times": {"this_property": ["r²SCAN single point with independent-particle optics (10 atoms, 256 k-points, 128-point k-mesh for the optics, 178 bands, k·p interpolation between the k-points): 2.7 min on 4 vCPUs (AMD EPYC)."]}}